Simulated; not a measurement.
{"property": "capture of carriers at a defect's level", "host": "monoclinic HfO₂", "formula": "HfO2", "space_group": "P2_1/c", "defect": "Fe on a site of Hf", "symbol": "Fe_Hf", "level": "(+1/0)", "series": ["Capture at the levels of Fe_Hf in monoclinic HfO₂", "Capture at the (+1/0) level of Fe_Hf in monoclinic HfO₂, alone and with a neighbouring defect", "Capture at the (+1/0) level of defects on a site of Hf in monoclinic HfO₂", "Capture at the (+1/0) level of Fe on a cation's site, in several hosts"], "method": "Every value is calculated by DFT, and not measured, in our plane-wave PAW DFT code. Each is under its method's name: the screened hybrid HSE06; DD-r²SCAN, which is r²SCAN with a share of 1/ε∞ = 0.22 of unscreened exact exchange; the middle-range hybrid HISS; or plain r²SCAN, whose gap is too narrow. The cell has 144 sites, on r²SCAN's lattice, with one mean-value k-point and smooth cutoffs centred on 510 eV (HSE06 and HISS) and 540 eV (DD-r²SCAN and r²SCAN). Each charge's start came from a search of many sites, shapes and spins in r²SCAN and HSE06. HSE06 relaxed those starts. To find two states that a downhill path joins, one charge's structure is then given the other charge and relaxed. Each method relaxed both states at those spins, and followed each along the line through the minima, with closed shells kept unpolarised. Lower electronic states were searched for at both minima's structures, and not at the other points. The points take a looser SCF tolerance than the default, which moved a test's energy by under 0.2 meV. Where the carrier leaves its orbital on the defect, the difference of the two curves is extended as a straight line. Levels have Kumagai and Oba's correction (Phys. Rev. B 89, 195205), and count from that method's own band edges. The ions beyond the cell are added, as a second vibration that a point charge displaces, to the relaxation energies, Huang–Rhys factors, light, barriers and cross-sections. Cross-sections follow Alkauskas, Yan and Van de Walle (Phys. Rev. B 90, 075202), on each method's anharmonic curves. All take HSE06's electron–phonon coupling with the bands within 26 meV of the edge, uncorrected for the cell's charge, and a point charge's Sommerfeld factor at HSE06's harmonic mean mass. That analysis is by our own code. There is no spin–orbit coupling, dispersion term, vibrational entropy or narrowing of the gap by vibrations.", "lab_check": {"result": "This kind missed most of the marks that were set before it was compared with measurements. Only its levels passed. The figures are HSE06's, mostly for Si, Ge and GaN, and no gate oxide or silicon nitride was checked.", "levels": "Passed in HSE06 and DD-r²SCAN, and missed in the other two. 55 of 57 were found, and missed by 0.13 eV on average (10% of the gap), and by up to 0.67. DD-r²SCAN's missed by 0.13, HISS's by 0.18 and r²SCAN's by 0.28. Differences within a host missed by 0.14 eV, which is 90% of their mean size, though those over 0.2 eV had the right sign in 93% of pairs. The only three in oxides (Ga₂O₃ and ZnO) were all about 0.4 eV too shallow (34 to 71% of their depth). HSE06's gaps of GaN and AlN are 8% too narrow, and the other hybrids' 5 to 16% too wide. Oxides' gaps may be further off.", "relaxation_energies": "Missed. 20 were too large by 0.17 eV on average (53% of the measured mean), as an offset and not a factor, and the other hybrids' were larger still. In GaN about 0.07 eV of that comes from how the measured ones are defined. Changes within a host were good to 28%, and those over 0.1 eV had the right sign in 96% of pairs. Ten phonon energies were 37% too low, largely as they leave out the ions beyond the cell.", "light": "Missed. All 16 energies were too low, by 0.45 eV on average (17%; DD-r²SCAN's missed by 12% and HISS's by 11%) and by up to 1.3 in ZnO, though changes over 0.2 eV within a host all had the right sign. Ten widths in GaN were within 11% on average, but their order was unreliable.", "cross_sections": "Missed badly. 30 of 44 got a value. The 16 that release under three times their relaxation energy were off by a median factor of 10, and by up to 10⁵. The other 14 were off by a median factor of about 6,000, and by up to 10¹⁰ or more, nearly all too low, as were all 7 at attractive centres.", "barriers": "Missed. The cross-sections' own had a value for only 11, which missed by 0.02 eV on average, or as much as their size. Of the 16 classical barriers on the curves, 8 were under 0.1 eV, and the rest were 0.12 to 2.3 eV. So a high barrier or a small cross-section here doesn't show that the real capture is slow."}, "known_error": "A random sample, of 69 levels of 25 defects, was repeated in HSE06 in a cell about twice as large, at one k-point. In gaps over 2 eV the levels moved by 0.3% of the gap on average, the relaxation energies by 1.5% of their mean and the barriers by 5% of theirs. In narrower gaps those were 1.3%, 7% and 27%, the last mostly in a few cases. Cross-sections typically moved under twofold, but at worst by over 10⁵ (in Ge). By the later, fuller set of those repeats, about one in nine distances between the minima, and one in seven Huang–Rhys factors, moved by 10% or more. Searching 26 crossings in all coordinates changed their barriers by about 20% of their mean, and lowered 5 by over 0.1 eV. In a small cell, VASP's HSE06 repeated 172 sums of the two relaxation energies to 0.3% of their mean in the wider gaps, and to 0.5% in the narrower. In one more it ended in another electronic state, and was 55% higher. A barrier that rests on an extended curve is rough. Searching 47 defects again, with three times the random moves, found a state that was over 0.1 eV lower at 5 of their 154 stable charges (3%), all in oxides.", "definitions": "Q is the mass-weighted distance along the straight line from the higher charge's minimum (x = 0) to the lower's (x = 1). A charge's relaxation energy is its energy at the other's structure above its own minimum. Its phonon energy is from the cell's curvature along Q about that minimum, and its Huang–Rhys factor counts the phonons in its relaxation. A barrier on the curves is the least classical energy at which the two states meet, with the carrier at its band's edge. Tunnelling or a crossing off the line can make a real activation energy far lower, and a repulsive centre's field adds to it. Marcus's is (released − λ)²/4λ, for the mean relaxation energy λ, where the two are within twofold. A capture is inverted if it releases more than the final charge's relaxation energy. Light's energies are vertical ones, between the level and that band's edge. They're given where they lie in the gap and both charges keep the carrier on the defect, and don't show that it glows. A width is at half height, for a Gaussian. It takes one vibration along the line for all those in the cell, and so is narrower than they would give wherever soft and stiff ones both take part. A cross-section is for direct capture by many phonons alone, into one final structure, and is the coefficient over √(3kT/m), with the density-of-states mass. It leaves out capture through excited or hydrogen-like states, other vibrations, Auger capture and light, so a real one can be far larger. The carrier is taken to be in its band, though many oxides trap holes by themselves. A host's atom between the sites, with an empty site beside it, has sometimes just swung aside by about 1 Å, with its bonds whole. A small v is a vacancy.", "notes_with_values_in_HSE06_unless_they_name_another_method": ["In this host HSE06 traps a hole with no defect, about 0.11 eV from its band's edge. So a defect binds one only by as much as its level is deeper than that.", "Some of these results are doubtful; see the notes after them."], "band_gap_eV": {"HSE06": 5.72, "DD-r²SCAN": 6.58, "HISS": 6.58, "r²SCAN": 4.59}, "level_above_valence_band_eV": {"HSE06": 0.64, "DD-r²SCAN": 1.14, "HISS": 1.21, "r²SCAN": -0.03}, "distance_between_the_minima_u½Å": {"HSE06": 3.31, "DD-r²SCAN": 3.43, "HISS": 3.55, "r²SCAN": 2.58}, "longest_move_of_an_atom_Å": {"HSE06": 0.21, "DD-r²SCAN": 0.22, "HISS": 0.23, "r²SCAN": 0.16}, "part_of_each_relaxation_energy_from_ions_beyond_the_cell_eV": 0.28, "states": [{"charge": 1, "net_spin_μB": 5, "structure_in_HSE06": "One Fe lies 0.37 Å from a 7-fold site of Hf, with 6 O at 1.79 to 2.20 Å.", "relaxation_is_a_rough_one_from_an_extended_curve_in": "HSE06, DD-r²SCAN and r²SCAN", "relaxation_energy_eV": {"HSE06": 1.05, "DD-r²SCAN": 1.26, "HISS": 1.41, "r²SCAN": 0.72}, "phonon_energy_meV": {"HSE06": 27, "DD-r²SCAN": 27, "HISS": 28, "r²SCAN": 20}, "Huang_Rhys_factor": {"HSE06": 32.0, "DD-r²SCAN": 39.0, "HISS": 43.0, "r²SCAN": 25.0}}, {"charge": 0, "net_spin_μB": 4, "structure_in_HSE06": "One Fe lies on a 7-fold site of Hf, with 6 O at 1.81 to 2.25 Å.", "relaxation_energy_eV": {"HSE06": 1.29, "DD-r²SCAN": 1.37, "HISS": 1.45, "r²SCAN": 0.93}, "phonon_energy_meV": {"HSE06": 29, "DD-r²SCAN": 29, "HISS": 29, "r²SCAN": 29}, "Huang_Rhys_factor": {"HSE06": 38.0, "DD-r²SCAN": 41.0, "HISS": 44.0, "r²SCAN": 25.0}}], "electron_capture": {"reaction": "Fe_Hf(+1) + e⁻ → Fe_Hf(0)", "centre": "attractive", "energy_released_eV": {"HSE06": 5.08, "DD-r²SCAN": 5.44, "HISS": 5.37, "r²SCAN": 4.61}, "barrier_rests_on_an_extended_curve_in": "HSE06, DD-r²SCAN, HISS and r²SCAN", "barrier_on_the_curves_eV": {"HSE06": "over 2.5", "DD-r²SCAN": "over 2.5", "HISS": "over 2.5", "r²SCAN": "over 2.5"}, "Marcus's_barrier_eV": {"HSE06": "over 2.5", "DD-r²SCAN": "over 2.5", "HISS": "over 2.5", "r²SCAN": "over 2.5"}, "emitted_light_eV": {"HSE06": 3.79, "DD-r²SCAN": 4.07, "HISS": 3.92, "r²SCAN": 3.69}, "its_width_at_0_K_eV": {"HSE06": 0.53, "DD-r²SCAN": 0.54, "HISS": 0.55, "r²SCAN": 0.52}, "doubts_on_the_cross_section": "In HSE06 the capture releases over three times its relaxation energy, where one vibration gives far too little, and other routes usually take over. An attractive centre often captures much faster through its hydrogen-like states.", "direct_multiphonon_cross_section_at_300_K_cm²": {"HSE06": "under 1e-24", "DD-r²SCAN": "under 1e-24", "HISS": "under 1e-24", "r²SCAN": "under 1e-24"}, "in_HSE06": {"coupling_eV_per_u½Å": 0.0054, "coupling_taken_at": "Fe_Hf(+1)", "Sommerfeld_factor_at_300_K": 10.0}}, "hole_capture": {"reaction": "Fe_Hf(0) + h⁺ → Fe_Hf(+1)", "centre": "neutral", "energy_released_eV": {"HSE06": 0.64, "DD-r²SCAN": 1.14, "HISS": 1.21, "r²SCAN": -0.03}, "barrier_rests_on_an_extended_curve_in": "HSE06, DD-r²SCAN and r²SCAN", "barrier_on_the_curves_eV": {"HSE06": 0.05, "DD-r²SCAN": 0.0, "HISS": 0.01}, "Marcus's_barrier_eV": {"HSE06": 0.06, "DD-r²SCAN": 0.01, "HISS": 0.01, "r²SCAN": 0.22}, "absorbed_light_that_frees_the_carrier_eV": {"HSE06": 1.93, "DD-r²SCAN": 2.51, "HISS": 2.66, "r²SCAN": 0.9}, "doubts_on_the_cross_section": "A value over 1.4e-14 cm² passes what s-wave scattering allows at 300 K, so it only shows that the capture is very fast.", "direct_multiphonon_cross_section_at_300_K_cm²": {"HSE06": 8.4e-15, "DD-r²SCAN": 4.7e-14, "HISS": 3.9e-14, "r²SCAN": 1.2e-17}, "its_range_among_the_hybrids_in_decades": 0.7, "in_HSE06": {"coupling_eV_per_u½Å": 0.035, "coupling_taken_at": "Fe_Hf(+1)", "Sommerfeld_factor_at_300_K": 1.0, "coefficient_at_300_K_cm³_per_s": 5.6e-08, "cross_section_cm²": {"150 K": 7.9e-15, "450 K": 8.7e-15}, "its_activation_energy_near_300_K_eV": 0.0}}, "agreement_between_methods": {"the_level_lies": {"in the gap's lower half": "HSE06, DD-r²SCAN and HISS", "outside the gap": "r²SCAN"}, "the_lower_barrier_on_the_curves_is": {"the hole's": "HSE06, DD-r²SCAN, HISS and r²SCAN"}, "the_electron's_capture_is": {"inverted": "HSE06, DD-r²SCAN, HISS and r²SCAN"}, "the_hole's_capture_is": {"not inverted": "HSE06, DD-r²SCAN, HISS and r²SCAN"}, "range_of_λ_among_the_hybrids_as_percent_of_its_mean": 20}, "atoms_in_HSE06": {"orbital_that_takes_the_carrier": "By Löwdin's projections at x = 0.5 and one k-point, which can make like atoms differ, it has 66% on O6 (mostly p), 5% on O7 (mostly p) and 5% on O1 (mostly p), and 3% on the half of the atoms that is furthest from the defect.", "bonds_and_near_distances_that_change_most_Å_from_+1_to_0": ["O5–Fe1 2.044 → 2.253", "O6–Fe1 2.202 → 2.007", "O6–Hf2 2.213 → 2.066", "Hf1–O6 2.254 → 2.128", "O10–Hf2 2.098 → 2.198", "O9–Hf2 2.189 → 2.289"], "columns": "atom | place at x = 0, in Å from the defect's middle | move to x = 1, in Å | moments at x = 0 and 1, in μB | Bader charges likewise", "nearest_atoms": ["Fe1 | 0.00 0.00 0.00 | 0.10 -0.15 -0.10 | 3.60 3.66 | 2.02 2.02", "O1 | 1.58 0.84 0.00 | 0.02 0.00 0.01 | 0.13 0.07 | -1.15 -1.17", "O2 | 0.69 -0.81 1.53 | 0.02 -0.01 0.02 | 0.00 -0.03 | -1.18 -1.18", "O3 | -0.68 1.06 -1.52 | 0.02 0.01 -0.04 | 0.03 0.01 | -1.29 -1.31", "O4 | -1.48 -1.20 0.58 | 0.02 -0.03 0.01 | 0.01 -0.01 | -1.30 -1.31", "O5 | -1.14 1.38 0.98 | -0.01 0.00 -0.01 | 0.12 0.06 | -1.35 -1.37", "O6 | 1.11 -1.62 -1.00 | -0.04 -0.05 0.00 | 0.89 0.16 | -0.80 -1.31", "Hf1 | 0.35 -2.40 -2.97 | 0.02 0.06 0.08 | 0.01 0.01 | 2.76 2.77", "O7 | 1.57 -0.89 -3.58 | 0.01 0.01 -0.06 | 0.04 0.00 | -1.34 -1.36", "Hf2 | 2.93 -2.85 -0.72 | -0.14 0.07 -0.01 | 0.01 0.01 | 2.76 2.77", "O8 | 1.64 -4.23 0.02 | 0.03 -0.08 -0.01 | 0.03 0.00 | -1.35 -1.36", "O9 | 4.00 -3.86 0.90 | -0.02 0.02 0.01 | 0.00 0.00 | -1.41 -1.41", "O10 | 4.44 -3.93 -1.70 | -0.03 0.02 0.00 | 0.00 0.00 | -1.40 -1.41"]}, "curves_in_HSE06": {"columns": "x | Q in u½Å | the cell's energy in eV above its own minimum, of Fe_Hf(+1) | of Fe_Hf(0). Brackets mark a point that the curve leaves out, as one charge's electrons are changing their state there or before it, and a dash one that wasn't obtained.", "points": ["-1.57 | -5.19 | 2.623 | (4.375)", "-1.18 | -3.88 | 1.415 | (3.035)", "-0.78 | -2.59 | 0.611 | (2.080)", "-0.40 | -1.31 | 0.151 | (1.445)", "0.00 | 0.00 | 0.000 | 1.008", "0.25 | 0.83 | 0.057 | 0.577", "0.50 | 1.65 | 0.218 | 0.261", "0.75 | 2.48 | 0.455 | 0.067", "1.00 | 3.31 | (0.647) | 0.000", "1.36 | 4.51 | (0.809) | 0.151", "1.72 | 5.69 | (1.252) | 0.616", "2.07 | 6.84 | – | 1.419", "2.42 | 8.00 | – | 2.623"]}, "host_crystal": {"primitive_cell_Å": ["5.1136 0.0000 -0.0068", "0.0000 5.1816 0.0000", "-0.8647 0.0000 5.2237"], "supercell_matrix": [[-1, 2, -1], [1, 2, 1], [2, -1, -1]], "nearest_image_Å": 12.4, "means_over_directions_in_r²SCAN": {"optical_permittivity": 4.55, "static_permittivity": 17.6, "mean_longitudinal_optical_phonon_meV": 83}, "masses_of_one_band_and_valley_in_HSE06": {"electron": {"density_of_states": 1.6, "harmonic_mean": 1.3}, "hole": {"density_of_states": 3.1, "harmonic_mean": 2.7}}}, "notes_on_the_results": {"notes_with_values_in_HSE06_unless_they_name_another_method": ["In r²SCAN the search's lowest Fe_Hf(+1) had a net spin of 3 μB, but that method's values here are at HSE06's spin.", "In the search for starts Fe_Hf(0) had another spin within 0.1 eV, so its spin is undecided.", "At the other charge's structure Fe_Hf(0) has a lower electronic state than the one whose values are given: by 0.41 eV in DD-r²SCAN (net spin 6 μB) and 0.47 eV in HISS (net spin 6 μB).", "In HSE06, DD-r²SCAN and r²SCAN Fe_Hf(0) changes its electronic state on the way to the conduction band, probably as its remaining hole hops to the carrier's atom. Its curve is extended from before that change.", "In r²SCAN the level lies outside the gap, so one of the two charges would give up its carrier to a band."]}, "run_times": ["HSE06 relaxation and search for lower electronic states in our DFT code, 3 runs (144 atoms): 48 to 58 s each on one H200.", "HSE06 in our DFT code: both charges' relaxations, the points of both curves, and the searches for lower electronic states (144 atoms): 394 s on one H200.", "HSE06 relaxation of the perfect supercell, and band edges in the primitive cell, in our DFT code (144 atoms): 19 s on one H200.", "HSE06 electron–phonon couplings with the band edges in our DFT code (144 atoms): 107 s on one H200.", "DD-r²SCAN in our DFT code: both charges' relaxations, the points of both curves, and the searches for lower electronic states (144 atoms): 418 s on one H200.", "DD-r²SCAN relaxation of the perfect supercell, and band edges in the primitive cell, in our DFT code (144 atoms): 17 s on one H200.", "HISS in our DFT code: both charges' relaxations, the points of both curves, and the searches for lower electronic states (144 atoms): 440 s on one H200.", "HISS relaxation of the perfect supercell, and band edges in the primitive cell, in our DFT code (144 atoms): 49 s on one H200.", "r²SCAN in our DFT code: both charges' relaxations, the points of both curves, and the searches for lower electronic states (144 atoms): 1,507 s on 32 vCPUs (AMD EPYC).", "r²SCAN relaxation of the perfect supercell, and band edges in the primitive cell, in our DFT code (144 atoms): 20 s on 32 vCPUs (AMD EPYC)."]}